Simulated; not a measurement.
{"formula": "BaAuVTe3", "space_group": "P2_1/m", "property": "plasma frequency and Fermi velocity", "method": {"name": "r²SCAN+rVV10", "program": "The DFT code and BoltzTraP2 26.3.1", "known_error": "In our tests on 28 metals, its plasma frequencies missed the measured ones by 13% in the median and were mostly too high, most of all in the magnets Fe and FeSn, at 1.7 and 2.6 times the measured."}, "notes": ["BoltzTraP2 interpolated the bands from 438 irreducible k-points. The sums over the Fermi surface are at 300 K, without spin–orbit coupling. The plasma frequency is Drude's, unscreened. All electrons are taken to have one mean free path λ, which isn't calculated. Correlations that make electrons heavier are left out.", "These are the figures of the magnetic order that is given, and can change much with that order.", "The remaining notes are on the crystal's structure and ground state.", "r²SCAN+rVV10 can give a metal moments that are too large, or that the real one lacks, and can choose the wrong order."], "caution": "Some of these results are doubtful; see the notes after them.", "structure": {"cell": {"a": 8.595, "b": 4.345, "c": 9.796, "beta": 104.35}, "sites": [["Ba", "2e", 0.2035, 0.25, 0.2429], ["Au", "2e", 0.0938, 0.25, 0.5547], ["V", "2e", 0.6782, 0.25, 0.1449], ["Te", "2e", 0.114, 0.25, 0.865], ["Te", "2e", 0.538, 0.25, 0.8581], ["Te", "2e", 0.719, 0.25, 0.4424]], "relaxed_in": "r²SCAN+rVV10", "starting_structure": "a calculated one from the Open Quantum Materials Database"}, "values": {"plasma_frequency_eV": 1.48, "rms_fermi_velocity_1e5_m_per_s": 2.69, "resistivity_times_mean_free_path_1e-16_ohm_m2": 71.5, "lowest_plasma_frequency_eV": 0.5, "highest_plasma_frequency_eV": 2.42, "resistivity_times_mean_free_path_along_best_axis_1e-16_ohm_m2": 28.8, "resistivity_times_mean_free_path_along_worst_axis_1e-16_ohm_m2": 424, "spin_polarisation_of_current_percent": 11}, "ground_state": {"method": "r²SCAN+rVV10", "program": "dft", "energy_above_hull_meV_per_atom": 93, "magnetic_order": "ferromagnetic", "kind_of_order_is_decided_in_this_method": false}, "notes_on_the_results": {"notes": ["The plasma frequency is 2.42 eV along b, 0.69 at 4° from [101] and 0.50 at 4° from [10−1], with a root mean square of 1.48.", "The resistivity times λ is 28.8 × 10⁻¹⁶ Ω m² along b, 203 at 2° from [101] and 424 at 10° from [10−1], with a harmonic mean of 71.5.", "The mean plasma frequency is 1.10 eV for the majority spin and 0.99 eV for the minority spin, which add in squares. In these sums the two spins have 0.31 and 0.03 states per eV and atom, with root-mean-square velocities of 2.09 and 6.19 × 10⁵ m/s. With one relaxation time, the current's spin polarisation is 11%, in favour of the majority spin.", "Its free electrons move almost only along one direction. Such a metal often opens a gap by a Peierls distortion, which needs a larger cell or less symmetry than the relaxation allows.", "The remaining notes are on the crystal's structure and ground state.", "The crystal's relaxation moved far from the starting structure.", "The magnetic order is undecided, since the lowest states are too close to rank with confidence."]}, "run_times": {"this_property": ["r²SCAN+rVV10 single point with band energies, 5 runs (12 atoms, 280 k-points, spin-polarised): from 46 s (bands at 64 k-points) to 91 s (bands at 438 k-points) on 16 vCPUs (AMD EPYC), summing to 5.5 min.", "BoltzTraP2, band interpolation and Boltzmann transport, 3 runs (12 atoms, 10 bands): from 4 s (64 irreducible k-points) to 5 s (438 irreducible k-points) on 4 vCPUs (AMD EPYC), summing to 13 s.", "Together these used 89 vCPU-minutes."]}}